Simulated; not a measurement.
{"formula": "Tl4O3", "space_group": "P2_1/m", "property": "dielectric response", "method": {"name": "r²SCAN perturbation theory for the field, and r²SCAN+rVV10 finite displacements for the vibrations, at 0 K", "program": "dft", "known_error": "In our tests against measurements, in r²SCAN, electronic permittivities of main-group and closed-shell compounds were typically 4% too high (65 crystals), and static ones from 20 to 40 were 16% off (20, mostly measured at room temperature)."}, "notes": ["In our tests on crystals that have gaps under 1.5 eV and no Pb or Bi, the electronic permittivity was up to 40% off.", "The indices and the reflectance, at normal incidence, hold well below the gap and above the vibrations, and the polarisability is by Clausius and Mossotti's relation. A single permittivity is a mean over directions, and the single index and the reflectance follow from the mean electronic permittivity. The principal indices are listed lowest first, and the birefringence is their spread.", "Tensors have x along a and y in the plane of a and b, and a Born tensor is that of the atom at its site's listed position, with a row for each direction of the field. An element's sites are numbered in the structure's order.", "The listed frequencies are harmonic, at Γ and transverse, with each degenerate set given once. Stability away from Γ wasn't calculated.", "The values leave out spin–orbit coupling."], "caution": "Some of these results are doubtful; see the notes after them.", "structure": {"cell": {"a": 7.572, "b": 3.473, "c": 10.874, "beta": 109.25}, "sites": [["Tl", "2e", 0.075, 0.25, 0.3912], ["Tl", "2e", 0.2763, 0.25, 0.8671], ["Tl", "2e", 0.5663, 0.25, 0.3668], ["Tl", "2e", 0.8044, 0.25, 0.8552], ["O", "2e", 0.1354, 0.25, 0.6111], ["O", "2e", 0.7213, 0.25, 0.5984], ["O", "2e", 0.9767, 0.25, 0.174]], "relaxed_in": "r²SCAN+rVV10", "starting_structure": "a calculated one from the Materials Project"}, "values": {"static_permittivity": 36.7, "electronic_permittivity": 8.53, "ionic_permittivity": 28.2, "refractive_index": 2.92, "principal_refractive_indices": [2.898, 2.907, 2.959], "birefringence": 0.061, "reflectance_below_the_gap": 0.24, "electronic_polarisability_Å3_per_formula_unit": 23.1, "static_permittivity_tensor": [[56.0, 0, 3.4], [0, 31.1, 0], [3.4, 0, 23.0]], "electronic_permittivity_tensor": [[8.41, 0, 0.03], [0, 8.75, 0], [0.03, 0, 8.44]], "born_charges_e": [{"site": "Tl1", "mean": 3.77, "tensor": [[3.6, 0, -0.22], [0, 4.09, 0], [-0.03, 0, 3.62]]}, {"site": "Tl2", "mean": 1.89, "tensor": [[1.86, 0, 0.28], [0, 1.9, 0], [0.43, 0, 1.92]]}, {"site": "Tl3", "mean": 1.94, "tensor": [[2.32, 0, 0.2], [0, 1.49, 0], [0.21, 0, 2.0]]}, {"site": "Tl4", "mean": 1.88, "tensor": [[2.0, 0, -0.3], [0, 1.85, 0], [-0.24, 0, 1.8]]}, {"site": "O1", "mean": -3.09, "tensor": [[-3.15, 0, 0.17], [0, -2.92, 0], [-0.1, 0, -3.2]]}, {"site": "O2", "mean": -3.17, "tensor": [[-2.91, 0, -0.03], [0, -2.62, 0], [-0.06, 0, -3.96]]}, {"site": "O3", "mean": -3.23, "tensor": [[-3.72, 0, -0.1], [0, -3.79, 0], [-0.22, 0, -2.18]]}], "infrared_active_frequencies_cm-1": [29, 39, 44, 44, 53, 64, 66, 98, 116, 188, 204, 218, 245, 262, 296, 311, 354, 418], "permittivity_that_each_adds": [10.3, 0.42, 0.02, 0.11, 0.95, 0.12, 1.72, 1.33, 0.66, 4.71, 0.58, 1.71, 2.22, 0.67, 0.89, 1.62, 0.16, 0.01], "other_optical_frequencies_cm-1": [29, 34, 38, 38, 43, 58, 60, 63, 73, 92, 105, 136, 198, 212, 227, 248, 285, 288, 296, 383, 423], "highest_polar_longitudinal_frequency_cm-1": 429}, "ground_state": {"method": "r²SCAN+rVV10", "program": "dft", "energy_above_hull_meV_per_atom": 0, "magnetic_order": "none"}, "notes_on_the_results": {"notes": ["The least direct gap is only 1.13 eV in r²SCAN+rVV10, whose gaps are usually too narrow, so the electronic permittivity and the figures that grow with it may be too large. In our tests r²SCAN's ε∞ was 7% above measurement in GaAs, but 29% in Cu₂O, whose band edge has d states.", "Of the 28.2 that the ions add to the mean permittivity, 10.3 comes from the vibration at 29 cm⁻¹ (kinetic energy 95% Tl) and 4.71 from that at 188 cm⁻¹ (95% O). The polar vibrations' mean frequency, weighted by what each adds and taken over inverse squares, is 45 cm⁻¹.", "The lowest optical vibration's kinetic energy is 95% Tl, and the highest one's 98% O.", "The structure's symmetry forbids piezoelectricity.", "The remaining notes are on the crystal's structure and ground state.", "At its size, the gap in r²SCAN+rVV10 is typically 20 to 40% too narrow, by our tests, and can be under half the real one."]}, "run_times": {"this_property": ["r²SCAN+rVV10 finite-difference Γ-point phonons with their ground state, 2 runs (14 atoms): 3.9 min (336 k-points) and 4.2 min (96 k-points) on 16 vCPUs.", "r²SCAN DFPT permittivity and Born charges with their ground state (14 atoms, 96 k-points, further k-points of its own for the field's response): 2.0 min on 16 vCPUs (AMD EPYC).", "Together these used 2.7 vCPU-hours."]}}